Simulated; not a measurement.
{"formula": "AgCdBr4", "space_group": "P2/m", "property": "effective masses", "method": {"name": "r²SCAN+rVV10 without spin–orbit coupling or phonons, as the bare bands' conductivity masses, averaged over each edge's carriers at 300 K", "program": "The DFT code and BoltzTraP2 26.3.1"}, "notes": ["The layers lie in the bc plane.", "A carrier's mass is the harmonic mean over directions.", "The distance to the next band is the least at one k-point, among the states within 0.1 eV of the edge.", "The moments are held in their order, which a real crystal may have lost at 300 K. Another order, even of nearly the same energy, can halve or double a heavy mass.", "The remaining notes are on the crystal's structure and ground state.", "r²SCAN+rVV10 can choose the wrong magnetic order, or give one to a crystal that really has none."], "caution": "Some of these results are doubtful; see the notes after them.", "values": {"electron_mass_mₑ": 4.9, "electron_masses_by_direction_mₑ": {"along b": 1.8, "at 8° from the normal to the bc plane": 22, "at 8° from c": 48}, "electron_mass_within_layers_mₑ": 3.5, "electron_density_of_states_mass_mₑ": 10, "effective_density_of_conduction_states_at_300_K_per_cm3": 8e+20, "distance_to_the_next_conduction_band_of_its_spin_eV": 3.48, "hole_mass_mₑ": 1.5, "hole_masses_by_direction_mₑ": {"along b": 0.53, "at 11° from [10−1]": 22, "at 3° from [101]": 48}, "hole_mass_within_layers_mₑ": 1.1, "hole_density_of_states_mass_mₑ": 4.5, "effective_density_of_valence_states_at_300_K_per_cm3": 2.4e+20, "distance_to_the_next_valence_band_of_its_spin_eV": 0.06}, "structure": {"cell": {"a": 6.164, "b": 3.87, "c": 7.083, "beta": 96.18}, "sites": [["Ag", "1a", 0, 0, 0], ["Cd", "1f", 0, 0.5, 0.5], ["Br", "2m", 0.2653, 0, 0.6646], ["Br", "2n", 0.2429, 0.5, 0.1658]], "relaxed_in": "r²SCAN+rVV10", "starting_structure": "a calculated one from the Alexandria database"}, "ground_state": {"method": "r²SCAN+rVV10", "program": "dft", "energy_above_hull_meV_per_atom": 31, "magnetic_order": "antiferromagnetic", "kind_of_order_is_decided_in_this_method": false}, "notes_on_the_results": {"notes": ["The gap of these bands, 0.26 eV, is well under HSE06's, 0.93, so their edges may be other states than the real ones, or have other shapes.", "The magnetic cell is twice as large as the crystal's primitive cell. That folds the bands, so the next band can be the same one, brought from another wavevector.", "The remaining notes are on the crystal's structure and ground state.", "The magnetic order is undecided, since the lowest states are too close to rank with confidence.", "The gap depends on the order: in r²SCAN+rVV10 and on the same k-points, another state, with a net moment of 1.0 μB per formula unit, has a gap that is 0.10 eV narrower.", "In r²SCAN+rVV10, a gap as narrow as this crystal's is often half the real one, or less."], "on_the_method": {"known_error": "We have no test on magnets or on bands as narrow as its electrons', whose masses depend strongly on the functional, and whose real carriers often hop as small polarons."}}, "run_times": {"this_property": ["r²SCAN+rVV10 single point with band energies, 7 runs (12 atoms, 120 k-points, spin-polarised): from 8 s (bands at 2 k-points) to 75 s (bands at 320 k-points) on 16 vCPUs (Intel Xeon), summing to 4.8 min.", "BoltzTraP2, band interpolation and Boltzmann transport (12 atoms, 12 bands, 665 irreducible k-points): 27 s on 4 vCPUs (AMD EPYC).", "Together these used 78 vCPU-minutes."]}}